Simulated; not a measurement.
{"formula": "VO3", "space_group": "C2/m", "property": "lattice thermal conductivity", "of": {"temperature_K": 300}, "method": {"name": "the phonons' Boltzmann equation by relaxation times, with three-phonon and isotope scattering but none by spins, and wave-like tunnelling between branches, on forces from r²SCAN+rVV10", "program": "The DFT code and phono3py 4.13, with our own scripts for the force constants", "known_error": "In our tests near 300 K, some in PBEsol, crystals that were too anharmonic for this method or had imaginary modes came out at 0.3 to 4 times the measured value."}, "notes": ["An element's sites are numbered in the order in which the structure lists them.", "Wavevectors q are in the reciprocal axes of the conventional cell.", "The remaining notes are on the crystal's structure and ground state.", "Where the moments lie on non-metals, the gap in r²SCAN+rVV10 can be far narrower than a hybrid functional's.", "r²SCAN+rVV10 can choose the wrong magnetic order, or give one to a crystal that really has none."], "caution": "Some of these results are doubtful; see the notes after them.", "structure": {"cell": {"a": 11.617, "b": 3.59, "c": 10.472, "beta": 94.16}, "sites": [["V", "4i", 0.0751, 0, 0.1486], ["V", "4i", 0.2161, 0, 0.8491], ["O", "4i", 0.0728, 0, 0.2972], ["O", "4i", 0.0744, 0, 0.9096], ["O", "4i", 0.1948, 0, 0.7008], ["O", "4i", 0.2468, 0, 0.1103], ["O", "4i", 0.3879, 0, 0.8819], ["O", "4i", 0.4518, 0, 0.4746]], "relaxed_in": "r²SCAN+rVV10", "starting_structure": "a calculated one from the Alexandria database"}, "values": {"conductivity_W_per_m_K": null}, "ground_state": {"method": "r²SCAN+rVV10", "program": "dft", "energy_above_hull_meV_per_atom": 43, "magnetic_order": "antiferromagnetic"}, "notes_on_the_results": {"notes": ["The conductivity isn't settled, since the fitted force constants give imaginary phonons, among them one of 12i cm⁻¹ at q = (0, 0, 1/2) (in the Brillouin zone of C2/m), moving the atoms mostly along b, with 56% of its kinetic energy on V (29% on V2 and 28% on V1) and 44% on O, so the crystal may be unstable at 0 K in this method, though the error from the fit or the k-points can be as large in a soft mode.", "With the imaginary modes simply left out, phono3py gives 1.8 W/(m K) at 300 K, as a mean over directions, with principal values from 0.36 to 2.6. That is by relaxation times and tunnelling, and without four-phonon scattering. It may be far off, and counts as no value. In our test in DFT, five real crystals with modes of up to 110i cm⁻¹ came out at 0.3 to 1.9 times their measured conductivities.", "The forces are those of the antiferromagnetic state that was calculated, at 0 K. Its spins then have less symmetry than the crystal, so the fit averages the force constants over their domains, and misses the harmonic forces by 3.4%. Heat that the spins carry is left out, and so is their scattering of phonons. That scattering would lower the lattice's part, above all where the spins are disordered. In our test at 300 K, MnF₂, MnO and MnTe, and NiO and Fe₂O₃ with a U, came out at 0.7 to 1.4 times their measured conductivities, but Cr₂O₃ at 3.4 times.", "In its harmonic spectrum, by frozen waves, a mode at Γ or on the zone's boundary is too soft, beside the calculation's noise, to be sure of its frequency or that it's real.", "The remaining notes are on the crystal's structure and ground state.", "Learned potentials relaxed some other structures of this formula and put them higher, and DFT didn't calculate them, so one may still be lower."]}, "run_times": {"this_property": ["Drawing of randomly displaced supercells: 3 s on 4 vCPUs (Intel Xeon).", "r²SCAN+rVV10 single point, 48 runs (spin-polarised): from 2.4 min (96 atoms, 16 k-points) to 14 min (160 atoms, 18 k-points) on 16 vCPUs (AMD EPYC), summing to 5.8 h.", "r²SCAN+rVV10 single point, 2 runs (160 atoms, 40 k-points, spin-polarised): 11 to 14 min each on 32 vCPUs (AMD EPYC).", "PBEsol+U single point, 2 runs (32 atoms, spin-polarised): 13 s (24 k-points) and 59 s (96 k-points) on 16 vCPUs (AMD EPYC).", "PBEsol+U relaxation, 3 runs (32 atoms, spin-polarised): from 24 s (40 k-points, 2 steps) to 84 s (48 k-points, 11 steps) on 16 vCPUs (AMD EPYC), summing to 2.8 min.", "PBEsol+U single point with band energies, 2 runs (32 atoms, 90 k-points, spin-polarised): 65 s (bands at 51 k-points) and 1.7 min (bands at 174 k-points) on 16 vCPUs (AMD EPYC).", "phono3py, harmonic phonons, after a fit of force constants to given forces (16 atoms, 390 q-points): 1.7 min on 16 vCPUs (AMD EPYC).", "phono3py, phonon Boltzmann transport by relaxation times with three-phonon scattering, after a fit of force constants to given forces (16 atoms, 390 q-points): 3.5 min on 16 vCPUs (AMD EPYC).", "Together these used 109 vCPU-hours."]}}